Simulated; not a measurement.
{"formula": "Cs3Tl3CrBr8", "space_group": "C2/m", "property": "effective masses", "method": {"name": "r²SCAN+U+rVV10 without spin–orbit coupling or phonons, as the bare bands' conductivity masses, averaged over each edge's carriers at 300 K", "program": "The DFT code and BoltzTraP2 26.3.1"}, "notes": ["A carrier's mass is the harmonic mean over directions.", "The distance to the next band is the least at one k-point, among the states within 0.1 eV of the edge.", "A density-of-states mass is that of one band with both spins which would hold as many carriers.", "Spin–orbit coupling on its heavy atoms can change the masses markedly.", "The moments are held in their order, which a real crystal may have lost at 300 K. Another order, even of nearly the same energy, can halve or double a heavy mass.", "Values are capped at 50 mₑ. A heavier mass is only rough, and the interpolation's noise can make it far too light.", "These masses can depend strongly on the U, and with the same U two codes differed by a quarter in one of our tests. Real carriers in such a crystal may hop as small polarons, which are left out.", "Coordinates of k are in the reciprocal axes of the conventional cell.", "The remaining notes are on the crystal's structure and ground state.", "In our tests on five chlorides and bromides, the gap in r²SCAN with a U was up to 1.5 eV too narrow.", "r²SCAN+U+rVV10 can choose the wrong magnetic order, or give one to a crystal that really has none.", "With a U, an order of the d orbitals can distort a crystal far more than it really does."], "caution": "Some of these results are doubtful; see the notes after them.", "structure": {"cell": {"a": 15.84, "b": 9.872, "c": 9.322, "beta": 121.28}, "sites": [["Cs", "2a", 0, 0, 0], ["Cs", "4f", 0.25, 0.25, 0.5], ["Tl", "2d", 0, 0.5, 0.5], ["Tl", "4e", 0.25, 0.25, 0], ["Cr", "2b", 0, 0.5, 0], ["Br", "4i", 0.2597, 0, 0.2432], ["Br", "4i", 0.2728, 0, 0.7904], ["Br", "8j", 0.0059, 0.3143, 0.8078]], "relaxed_in": "r²SCAN+U+rVV10 (U = 1 eV on Cr)", "starting_structure": "a calculated one from the Alexandria database"}, "values": {"electron_mass_mₑ": 4.4, "electron_masses_by_direction_mₑ": {"along c": 1.7, "normal to the bc plane": 17, "along b": 25}, "electron_density_of_states_mass_mₑ": 3.9, "effective_density_of_conduction_states_at_300_K_per_cm3": 2e+20, "conduction_bottom_at": "zone-boundary point k = (1, 0, −0.5)", "distance_to_the_next_conduction_band_of_its_spin_eV": 1.13, "distance_to_the_conduction_bottom_of_the_other_spin_eV": 1.14, "hole_mass_mₑ": 15, "hole_masses_by_direction_mₑ": {"along a": 7.1, "along b": 20, "normal to the ab plane": "over 50"}, "hole_density_of_states_mass_mₑ": 6.4, "effective_density_of_valence_states_at_300_K_per_cm3": 4.1e+20, "valence_top_at": "Γ", "distance_to_the_next_valence_band_of_its_spin_eV": 0.64, "distance_to_the_valence_top_of_the_other_spin_eV": 0.87}, "ground_state": {"method": "r²SCAN+U+rVV10", "program": "dft", "energy_above_hull_meV_per_atom": 85, "magnetic_order": "ferromagnetic", "kind_of_order_is_decided_in_this_method": false}, "notes_on_the_results": {"notes": ["Holes, whose edge lies at Γ: 7.07 mₑ along a, 19.5 along b and 450 normal to the ab plane, with a harmonic mean of 15.4. Their density-of-states mass, that of one band with both spins which would hold as many carriers as all their valleys do, is 6.43 mₑ. At the edge's own wavevector, the next band of its spin lies 0.80 eV lower. Among the states within 0.1 eV of the edge, that vertical distance falls to about 0.64 eV. The other spin's edge lies about 0.87 eV lower.", "HSE06 puts the conduction bottom near k = (0.97, 0.26, −0.5), so the electrons' masses may differ from these.", "The gap of these bands, 1.44 eV, is well under HSE06's, 2.93, but HSE06 can overstate the gaps of such compounds, so either may be the nearer.", "The remaining notes are on the crystal's structure and ground state.", "The crystal's relaxation moved far from the starting structure.", "The crystal's relaxation began in space group R-3m with 15 atoms in the primitive cell, and didn't keep that symmetry.", "The magnetic order is undecided, since the lowest states are too close to rank with confidence. The spins lie 9.3 Å or more apart and hardly couple, so they would be paramagnetic at all but the lowest temperatures.", "The gap depends on the order: in r²SCAN+U+rVV10 and on the same k-points, another state, with opposed spins and no net moment, has a gap that is 0.08 eV wider."], "on_the_method": {"known_error": "We have no test on magnets or on bands as narrow as its electrons' and holes', whose masses depend strongly on the functional and the U, and whose real carriers often hop as small polarons."}}, "run_times": {"this_property": ["r²SCAN+U+rVV10 single point with band energies, 5 runs (15 atoms, 4×4×4 k-mesh, spin-polarised): from 15 s (bands at 30 k-points) to 69 s (bands at 320 k-points) on 16 vCPUs, summing to 3.2 min.", "BoltzTraP2, band interpolation and Boltzmann transport (15 atoms, 2 bands, 201 irreducible k-points): 4 s on 4 vCPUs (Intel Xeon).", "Together these used 52 vCPU-minutes."]}}